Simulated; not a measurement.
{"formula": "HfCo5Al4", "space_group": "P4/mmm", "property": "plasma frequency and Fermi velocity", "method": {"name": "r²SCAN", "program": "The DFT code and BoltzTraP2 26.3.1", "known_error": "In our tests on 28 metals, its plasma frequencies missed the measured ones by 13% in the median and were mostly too high, most of all in the magnets Fe and FeSn, at 1.7 and 2.6 times the measured."}, "notes": ["BoltzTraP2 interpolated the bands from 2580 irreducible k-points. The sums over the Fermi surface are at 300 K, without spin–orbit coupling, averaged over magnetic domains. The plasma frequency is Drude's, unscreened. All electrons are taken to have one mean free path λ, which isn't calculated. Correlations that make electrons heavier are left out.", "These are the figures of the magnetic order that is given, and can change much with that order.", "The remaining notes are on the crystal's structure and ground state.", "r²SCAN puts the magnetic metals Cr, Fe and Co too low in energy beside many of their compounds, so one that has been made can seem unstable, most of all where that element is among its competing phases.", "r²SCAN can give a metal moments that are too large, or that the real one lacks, and can choose the wrong order."], "caution": "The crystal's structure or ground state is in some doubt; see the notes after the results.", "values": {"plasma_frequency_eV": 3.13, "rms_fermi_velocity_1e5_m_per_s": 4.32, "resistivity_times_mean_free_path_1e-16_ohm_m2": 23.9, "lowest_plasma_frequency_eV": 2.87, "highest_plasma_frequency_eV": 3.25, "resistivity_times_mean_free_path_along_best_axis_1e-16_ohm_m2": 21.8, "resistivity_times_mean_free_path_along_worst_axis_1e-16_ohm_m2": 29.5}, "structure": {"cell": {"a": 2.904, "c": 14.645}, "sites": [["Hf", "1a", 0, 0, 0], ["Co", "1d", 0.5, 0.5, 0.5], ["Co", "2h", 0.5, 0.5, 0.116], ["Co", "2h", 0.5, 0.5, 0.3101], ["Al", "2g", 0, 0, 0.2135], ["Al", "2g", 0, 0, 0.4045]], "relaxed_in": "r²SCAN", "starting_structure": "a calculated one from the Alexandria database"}, "ground_state": {"method": "r²SCAN", "program": "dft", "energy_above_hull_meV_per_atom": 78, "magnetic_order": "antiferromagnetic"}, "notes_on_the_results": {"notes": ["The plasma frequency is 3.25 eV in the ab plane and 2.87 along c, with a root mean square of 3.13. On their own k-mesh, these sums have 0.25 states per eV and atom at the Fermi level.", "The resistivity times λ is 21.8 × 10⁻¹⁶ Ω m² in the ab plane and 29.5 along c, with a harmonic mean of 23.9.", "The remaining notes are on the crystal's structure and ground state.", "In its magnetic order, a distortion strains the crystal by up to 1.5%, which is averaged out in the structure that is given."]}, "run_times": {"this_property": ["r²SCAN single point with band energies, 18 runs (20 atoms, 392 k-points, spin-polarised): from 44 s (bands at 72 k-points) to 2.1 min (bands at 320 k-points) on 16 vCPUs (AMD EPYC), summing to 28 min.", "BoltzTraP2, band interpolation and Boltzmann transport, 5 runs (20 atoms): from 4 s (16 bands, 72 irreducible k-points) to 48 s (18 bands, 2,580 irreducible k-points) on 4 vCPUs (AMD EPYC), summing to 75 s.", "Together these used 7.4 vCPU-hours."]}}